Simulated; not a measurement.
{"formula": "Ca3Cu2Al7", "space_group": "R-3m", "property": "plasma frequency and Fermi velocity", "method": {"name": "r²SCAN", "program": "The DFT code and BoltzTraP2 26.3.1", "known_error": "In our tests on 28 metals, its plasma frequencies missed the measured ones by 13% in the median and were mostly too high, most of all in the magnets Fe and FeSn, at 1.7 and 2.6 times the measured."}, "notes": ["BoltzTraP2 interpolated the bands from 663 irreducible k-points. The sums over the Fermi surface are at 300 K, without spin–orbit coupling. The plasma frequency is Drude's, unscreened. All electrons are taken to have one mean free path λ, which isn't calculated. Correlations that make electrons heavier are left out."], "values": {"plasma_frequency_eV": 4.68, "rms_fermi_velocity_1e5_m_per_s": 6.6, "resistivity_times_mean_free_path_1e-16_ohm_m2": 16.1, "lowest_plasma_frequency_eV": 3.42, "highest_plasma_frequency_eV": 5.19, "resistivity_times_mean_free_path_along_best_axis_1e-16_ohm_m2": 13.7, "resistivity_times_mean_free_path_along_worst_axis_1e-16_ohm_m2": 24.8}, "structure": {"cell": {"a": 5.55, "c": 25.704}, "sites": [["Ca", "3a", 0, 0, 0], ["Ca", "6c", 0, 0, 0.1432], ["Cu", "6c", 0, 0, 0.3349], ["Al", "3b", 0, 0, 0.5], ["Al", "18h", 0.1649, 0.8351, 0.2567]], "relaxed_in": "r²SCAN", "starting_structure": "a calculated one from the Materials Project"}, "ground_state": {"method": "r²SCAN", "program": "dft", "energy_above_hull_meV_per_atom": 4, "magnetic_order": "none"}, "notes_on_the_results": {"notes": ["The plasma frequency is 5.19 eV in the ab plane and 3.42 along c, with a root mean square of 4.68.", "The resistivity times λ is 13.7 × 10⁻¹⁶ Ω m² in the ab plane and 24.8 along c, with a harmonic mean of 16.1."]}, "run_times": {"this_property": ["r²SCAN single point with band energies (12 atoms, 196 k-points, bands at 42 k-points): 7 s on 4 vCPUs (AMD EPYC).", "r²SCAN single point with band energies, 6 runs (12 atoms, 196 k-points): from 6 s (bands at 98 k-points) to 36 s (bands at 663 k-points) on 16 vCPUs, summing to 1.8 min.", "BoltzTraP2, band interpolation and Boltzmann transport, 4 runs (12 atoms, 6 bands): from 6 s (42 irreducible k-points) to 7 s (663 irreducible k-points) on 4 vCPUs (Intel Xeon), summing to 25 s.", "Together these used 31 vCPU-minutes."]}}